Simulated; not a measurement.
{"formula": "Na4Mn3CrSe8", "space_group": "R-3m", "property": "plasma frequency and Fermi velocity", "method": {"name": "r²SCAN", "program": "The DFT code and BoltzTraP2 26.3.1", "known_error": "In our tests on 28 metals, its plasma frequencies missed the measured ones by 13% in the median and were mostly too high, most of all in the magnets Fe and FeSn, at 1.7 and 2.6 times the measured."}, "notes": ["BoltzTraP2 interpolated the bands from 489 irreducible k-points. The sums over the Fermi surface are at 300 K, without spin–orbit coupling. The plasma frequency is Drude's, unscreened. All electrons are taken to have one mean free path λ, which isn't calculated. Correlations that make electrons heavier are left out.", "These are the figures of the magnetic order that is given, and can change much with that order.", "The remaining notes are on the crystal's structure and ground state.", "Without a U, r²SCAN can turn an insulating sulfide or selenide with moments into a metal, as r²SCAN did GaV₄S₈ in our tests, though most such metals had no gap in HSE06 either.", "r²SCAN can give a metal moments that are too large, or that the real one lacks, and can choose the wrong order."], "values": {"plasma_frequency_eV": 1.89, "rms_fermi_velocity_1e5_m_per_s": 3.04, "resistivity_times_mean_free_path_1e-16_ohm_m2": 44.1, "lowest_plasma_frequency_eV": 1.45, "highest_plasma_frequency_eV": 2.08, "resistivity_times_mean_free_path_along_best_axis_1e-16_ohm_m2": 38.2, "resistivity_times_mean_free_path_along_worst_axis_1e-16_ohm_m2": 63.8, "spin_polarisation_of_current_percent": 100}, "structure": {"cell": {"a": 7.57, "c": 20.543}, "sites": [["Na", "3a", 0, 0, 0], ["Na", "9e", 0.5, 0, 0], ["Mn", "9d", 0.5, 0, 0.5], ["Cr", "3b", 0, 0, 0.5], ["Se", "6c", 0, 0, 0.2359], ["Se", "18h", 0.1639, 0.8361, 0.5683]], "relaxed_in": "r²SCAN", "starting_structure": "a calculated one from the Alexandria database"}, "ground_state": {"method": "r²SCAN", "program": "dft", "energy_above_hull_meV_per_atom": 2, "magnetic_order": "ferromagnetic"}, "notes_on_the_results": {"notes": ["The plasma frequency is 2.08 eV in the ab plane and 1.45 along c, with a root mean square of 1.89.", "The resistivity times λ is 38.2 × 10⁻¹⁶ Ω m² in the ab plane and 63.8 along c, with a harmonic mean of 44.1.", "The mean plasma frequency is 1.89 eV for the majority spin and 0.00 eV for the minority spin, which add in squares. In these sums the two spins have 0.32 and 0.00 states per eV and atom. With one relaxation time, the current's spin polarisation is 100%, in favour of the majority spin."]}, "run_times": {"this_property": ["r²SCAN single point with band energies, 7 runs (16 atoms, 784 k-points, spin-polarised): from 64 s (bands at 32 k-points) to 2.9 min (bands at 320 k-points) on 16 vCPUs (Intel Xeon), summing to 14 min.", "BoltzTraP2, band interpolation and Boltzmann transport, 4 runs (16 atoms, 8 bands): from 2 s (32 irreducible k-points) to 4 s (489 irreducible k-points) on 4 vCPUs (Intel Xeon), summing to 11 s.", "Together these used 3.6 vCPU-hours."]}}